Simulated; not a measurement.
{"formula": "Sr2AgIn", "space_group": "Fm-3m", "property": "relaxed structure and formation energy", "method": {"name": "r²SCAN", "program": "dft", "known_error": "On alloys and other crystals with few anions or none in our tests, it missed measured formation enthalpies by 0.05 eV per atom and volumes by 1.5% on average. Its competing phases and elements may have used any of our builds. Put on one zero, their energies agreed within 0.13 meV per atom in nine of ten, but about one magnetic run in fifty ended in another state."}, "notes": ["A learned potential took the relaxation's first steps, and DFT finished it. No distortion of lower symmetry was looked for, except any that an order of spins or orbitals brings, so the crystal may be unstable against one.", "The hull is built from a list of measured and predicted phases of these elements, in the same method. Most of those were relaxed by a learned potential and then loosely by DFT, which in a few left the potential's cell as it was.", "In our tests the cohesive energies of 22 transition metals missed by 0.4 eV per atom on average, and a compound carries its elements' errors in proportion.", "The states at the Fermi level are averaged over about 0.1 eV.", "The formation energy is relative to fcc Sr (ferromagnetic in r²SCAN, unlike the real metal; the moments lower that metal by about 8 meV per Sr atom), fcc Ag and tetragonal In.", "Our list of phases has no other structure of this formula, so none was compared."], "values": {"formation_energy_eV_per_atom": -0.357, "energy_above_hull_meV_per_atom": 70, "cohesive_energy_eV_per_atom": 2.57, "band_gap_eV": 0.0, "states_at_fermi_level_per_eV_per_atom": 0.75, "unenhanced_sommerfeld_coefficient_mJ_per_K2_per_mol_of_atoms": 1.77, "density_g_per_cm3": 5.2, "volume_Å3_per_atom": 31.77, "magnetic_order": "none", "dimensions_of_bonding": 3, "is_polar": false, "nearest_neighbours_Å": {"Sr–Ag": 3.46, "Sr–In": 3.46}, "neighbours": {"Sr": "4 Ag at 3.46 Å, 4 In at 3.46 Å and 6 Sr at 3.99 Å", "Ag": "8 Sr at 3.46 Å [cube]", "In": "8 Sr at 3.46 Å [cube]"}, "shortest_distances_of_other_pairs_Å": {"Ag–In": 3.99}, "lowest_mixture_of_other_formulas": [{"formula": "SrAg", "space_group": "Pnma", "share_of_atoms": 0.5, "formation_energy_eV_per_atom": -0.289, "structure_is_from": "the Materials Project"}, {"formula": "SrIn", "space_group": "Fdd2", "share_of_atoms": 0.5, "formation_energy_eV_per_atom": -0.564, "structure_is_from": "the Materials Project"}], "energy_above_that_mixture_meV_per_atom": 70}, "structure": {"cell": {"a": 7.981}, "sites": [["Sr", "8c", 0.25, 0.25, 0.25], ["Ag", "4a", 0, 0, 0], ["In", "4b", 0.5, 0.5, 0.5]], "relaxed_in": "r²SCAN", "before_relaxation": {"source": "a calculated one from the Alexandria database", "space_group": "Fm-3m", "cell": {"a": 8.021}, "sites": [["Sr", "8c", 0.25, 0.25, 0.25], ["Ag", "4a", 0, 0, 0], ["In", "4b", 0.5, 0.5, 0.5]]}}, "notes_on_the_results": {"notes": ["No lower state came from starting with parallel or opposed spins. The first, coarse run had moments, which died in the relaxation."]}, "run_times": {"relaxation_and_ground_state": ["The learned potential PET-MAD, first guess at the structure, which DFT may not use (4 atoms): 15 s on 4 vCPUs (AMD EPYC).", "r²SCAN single point, 8 runs: from 5 s (4 atoms, 7×7×7 k-mesh, light settings) to 41 s (8 atoms, 256 k-points, spin-polarised, light settings) on 4 vCPUs (Intel Xeon), summing to 1.7 min.", "r²SCAN relaxation, 3 runs (4 atoms): from 10 s (7×7×7 k-mesh, spin-polarised, 3 steps) to 16 s (12×12×12 k-mesh, 4 steps) on 4 vCPUs (Intel Xeon), summing to 37 s.", "r²SCAN single point with band energies (4 atoms, 7×7×7 k-mesh, bands at 72 k-points): 9 s on 4 vCPUs (Intel Xeon).", "Together these used 11 vCPU-minutes."]}}